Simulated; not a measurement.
{"formula": "Np2Mo3Si4", "space_group": "P2_1/c", "property": "Mössbauer parameters", "of": {"nucleus": "237Np"}, "method": {"name": "r²SCAN", "program": "dft", "known_error": "In our tests its isomer shifts missed 6 measured ones by 6 mm/s on average, of a range of 92."}, "notes": ["The parameters are for atoms at rest. They are calculated with harder PAW data than usual. Velocities are for the γ ray of 59.54 keV. The coupling is eQVzz, for the ground level's tabulated quadrupole moment Q of +3886 mb (Stone, IAEA, INDC(NDS)-0833, 2021).", "The isomer shift is against NpAl₂, from the density at the nucleus by a straight line that is fitted to the measured shifts of 6 sites. So few sites, of which only one is in a metal, make the known error itself unsure. The one of Np(VI) was missed by 16 mm/s when it was left out of the fit. We haven't compared this nucleus's calculated couplings with measured ones.", "Spin–orbit coupling is left out, which can move the gradients at and beside Np. In our tests it moved some heavy elements' by next to nothing, and Bi's in Bi₂Se₃ by over half.", "The gradients are those of the magnetic state, whose order, uneven filling of the orbitals or slight distortion can give a site a gradient or an asymmetry that the structure's symmetry forbids.", "The remaining notes are on the crystal's structure and ground state.", "A partly filled 5f shell has several states in r²SCAN, and a calculation can end in one that is up to 0.1 eV per atom above the lowest, with another gap and another ranking of the magnetic orders. In our tests, r²SCAN's volumes for metals with moments on uranium, plutonium or americium ran from 6% too small to 15% too large.", "The ground state's moments on neptunium are the spins alone, without the orbital moments that spin–orbit coupling brings. The real moments on neptunium, and their order, may be quite different, and in many such metals they vanish.", "DFT can miss strong correlation in the 5f bands of neptunium, so the real states at the Fermi level may be quite different.", "r²SCAN can give a metal moments that are too large, or that the real one lacks, and can choose the wrong order."], "values": {"sites": {"Np": {"isomer_shift_mm_per_s": -1, "quadrupole_coupling_mm_per_s": null}}}, "structure": {"cell": {"a": 6.901, "b": 6.919, "c": 6.794, "beta": 109.46}, "sites": [["Np", "4e", 0.3139, 0.1637, 0.4404], ["Mo", "2a", 0, 0, 0], ["Mo", "4e", 0.2506, 0.6671, 0.2472], ["Si", "4e", 0.0015, 0.6324, 0.8686], ["Si", "4e", 0.4082, 0.5447, 0.6241]], "relaxed_in": "r²SCAN", "starting_structure": "a calculated one from the Materials Project"}, "ground_state": {"method": "r²SCAN", "program": "dft", "energy_above_hull_meV_per_atom": 0, "magnetic_order": "ferrimagnetic"}, "notes_on_the_results": {"notes": ["At Np the calculation gives a quadrupole coupling eQVzz of +48.58 mm/s, from Vzz = +24.8 at 55° to its shortest bond (to Si) and η = 0.54, with Vzz in 10²¹ V/m².", "No quadrupole coupling is given as a value, since the f shell may be partly filled, and this calculation can't be relied on for which of its orbitals are filled.", "No hyperfine field is given, since at Np it usually comes mostly from the 5f electrons' orbital moment, which needs spin–orbit coupling."]}, "run_times": {"this_property": ["r²SCAN single point with electric field gradients, 2 runs (18 atoms, spin-polarised, 800 eV cutoff): 8.6 min (280 k-points) and 16 min (630 k-points) on 16 vCPUs (AMD EPYC)."]}}